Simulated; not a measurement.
{"formula": "C14H13BrN2OS", "space_group": "P-1", "property": "band gap", "method": {"name": "HSE06, without phonons or spin–orbit coupling, but for the values that name the coupling", "program": "dft", "known_error": ""}, "notes": ["Coordinates of k are in the reciprocal axes of the conventional cell."], "values": {"band_gap_eV": 3.48, "gap_type": "indirect", "valence_top_at": "zone-boundary point k = (0.5, −0.5, 0.5)", "conduction_bottom_at": "zone-boundary point k = (0.5, −0.5, 0)", "least_direct_gap_eV": 3.51, "least_direct_gap_at": "zone-boundary point k = (0.5, −0.5, 0.5)", "band_gap_with_spin_orbit_eV": 3.48}, "structure": {"cell": {"a": 6.98, "b": 7.99, "c": 12.927, "alpha": 105.4, "beta": 91.68, "gamma": 103.27}, "sites": [["C", "2i", 0.0131, 0.3721, 0.1159], ["C", "2i", 0.0717, 0.4968, 0.2162], ["C", "2i", 0.1566, 0.3268, 0.0494], ["C", "2i", 0.2708, 0.5778, 0.2491], ["C", "2i", 0.2722, 0.8741, 0.6782], ["C", "2i", 0.2996, 1.0043, 0.3134], ["C", "2i", 0.3323, 0.7209, 0.3563], ["C", "2i", 0.3312, 0.2769, 0.5763], ["C", "2i", 0.3565, 0.4019, 0.0817], ["C", "2i", 0.3736, 0.0425, 0.6532], ["C", "2i", 0.3921, 0.1698, 0.281], ["C", "2i", 0.404, 0.8291, 0.7576], ["C", "2i", 0.4123, 0.529, 0.181], ["C", "2i", 0.4256, 0.8996, 0.3397], ["H", "2i", 0.0384, 0.4664, 0.7305], ["H", "2i", 0.1419, 0.6884, 0.9107], ["H", "2i", 0.1081, 0.1046, 0.6245], ["H", "2i", 0.1296, 0.8866, 0.7077], ["H", "2i", 0.2005, 0.7288, 0.3993], ["H", "2i", 0.2372, 0.765, 0.6028], ["H", "2i", 0.2883, 0.1834, 0.2207], ["H", "2i", 0.3354, 0.6975, 0.767], ["H", "2i", 0.4003, 0.2836, 0.3521], ["H", "2i", 0.4171, 0.9271, 0.8366], ["H", "2i", 0.4138, 0.5756, 0.4581], ["H", "2i", 0.4666, 0.3631, 0.0294], ["H", "2i", 0.4314, 0.4095, 0.7955], ["O", "2i", 0.1185, 0.9607, 0.3178], ["N", "2i", 0.2574, 0.1384, 0.6193], ["N", "2i", 0.4729, 0.6755, 0.424], ["S", "2i", 0.1777, 0.3749, 0.5245], ["Br", "2i", 0.0768, 0.1666, 0.9097]], "relaxed_in": "r²SCAN+rVV10", "starting_structure": "a measured one from the Crystallography Open Database"}, "ground_state": {"method": "r²SCAN+rVV10", "program": "dft", "energy_above_hull_meV_per_atom": 212, "band_gap_eV": 2.74, "magnetic_order": "none"}, "notes_on_the_results": {"notes": ["At their nearest, the two edges' k-points lie 0.25 Å⁻¹ apart.", "Spin–orbit coupling doesn't change the gap in r²SCAN on this structure, and so is taken not to change HSE06's.", "The remaining notes are on the crystal's structure and ground state.", "Its volume ends 6% smaller than in the measured structure from which it began. The calculation leaves out thermal and zero-point expansion."]}, "run_times": {"this_property": ["HSE06 single point with band energies (64 atoms, 18 k-points, bands at 8 k-points): 75 s on 32 vCPUs (Intel Xeon).", "r²SCAN single point, 2 runs (64 atoms): 14 s (18 k-points) and 37 s (72 k-points) on 16 vCPUs (Intel Xeon).", "r²SCAN single point with band energies, 2 runs (64 atoms, 18 k-points): 32 s (bands at 44 k-points) and 56 s (bands at 95 k-points) on 16 vCPUs (Intel Xeon).", "r²SCAN+SOC single point with band energies (64 atoms, 18 k-points, with a search for the band edges over many further k-points): 20 s on 16 vCPUs (AMD EPYC).", "Together these used 82 vCPU-minutes.", "Of these, the runs added for a study of the band edges with spin–orbit coupling (methods run: r²SCAN, r²SCAN+SOC) used 42 vCPU-minutes.", "A calculation may also rest on runs that weren't added for it."]}}